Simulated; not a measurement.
{"formula": "Rb3Ag2FeF9", "space_group": "P-3m1", "property": "relaxed structure and formation energy", "method": {"name": "r²SCAN+U (U = 2.5 eV on Fe)", "program": "dft", "known_error": "On oxides and halides with a U in our tests, it missed measured formation enthalpies by 0.03 eV per atom and volumes by 1% on average. Its competing phases and elements may have used any of our builds. Put on one zero, their energies agreed within 0.13 meV per atom in nine of ten, but about one magnetic run in fifty ended in another state."}, "notes": ["A learned potential took the relaxation's first steps, and DFT finished it. No distortion of lower symmetry was looked for, except any that an order of spins or orbitals brings, so the crystal may be unstable against one.", "The hull is built from a list of measured and predicted phases of these elements, in the same method. Most of those were relaxed by a learned potential and then loosely by DFT, which in a few left the potential's cell as it was.", "The energies of the metals with a U, and of O₂, F₂ and Cl₂, each have a shift that is fitted to measured formation enthalpies.", "In our tests on fluorides of Cr and Co, the method favoured the metal's higher valence by about 0.2 eV per metal atom, which bears on the energy above the hull.", "The states at the Fermi level are averaged over about 0.1 eV.", "A label such as Rb1 counts that element's sites, in the structure's order.", "The formation energy is relative to bcc Rb, fcc Ag, Fe's fitted energy and F₂'s fitted energy.", "Our list of phases has no other structure of this formula, so none was compared.", "r²SCAN+U can choose the wrong magnetic order, or give one to a crystal that really has none."], "caution": "Some of these results are doubtful; see the notes after them.", "structure": {"cell": {"a": 6.119, "c": 7.535}, "sites": [["Rb", "1a", 0, 0, 0], ["Rb", "2d", "1/3", "2/3", 0.3129], ["Ag", "2d", "1/3", "2/3", 0.8218], ["Fe", "1b", 0, 0, 0.5], ["F", "3e", 0.5, 0, 0], ["F", "6i", 0.1501, 0.8499, 0.6475]], "relaxed_in": "r²SCAN+U (U = 2.5 eV on Fe)", "before_relaxation": {"source": "a calculated one from the Alexandria database", "space_group": "P-3m1", "cell": {"a": 6.234, "c": 7.665}, "sites": [["Rb", "1a", 0, 0, 0], ["Rb", "2d", "1/3", "2/3", 0.3126], ["Ag", "2d", "1/3", "2/3", 0.8225], ["Fe", "1b", 0, 0, 0.5], ["F", "3e", 0.5, 0, 0], ["F", "6i", 0.1492, 0.8508, 0.647]]}}, "values": {"formation_energy_eV_per_atom": -2.403, "energy_above_hull_meV_per_atom": 10, "band_gap_eV": 0.0, "states_at_fermi_level_per_eV_per_atom": 0.18, "unenhanced_sommerfeld_coefficient_mJ_per_K2_per_mol_of_atoms": 0.42, "density_g_per_cm3": 4.75, "volume_Å3_per_atom": 16.29, "magnetic_order": "ferrimagnetic", "kind_of_order_is_decided_in_this_method": true, "net_moment_μB_per_formula_unit": 4.0, "dimensions_of_bonding": 3, "is_polar": false, "nearest_neighbours_Å": {"Fe–F": 1.94, "Ag–F": 2.22, "Rb–F": 2.95}, "neighbours": {"Rb1": "12 F (6 at 3.06 and 6 at 3.10 Å) [RbF₁₂ cuboctahedron]", "Rb2": "12 F (3 at 2.95, 6 at 3.08 and 3 at 3.18 Å) [RbF₁₂ cuboctahedron]", "Ag": "6 F (3 at 2.22 and 3 at 2.34 Å) [AgF₆ octahedron]", "Fe": "6 F at 1.94 Å [FeF₆ octahedron]", "F1": "2 Ag at 2.22 Å (180° apart) and 4 Rb (2 at 2.95 and 2 at 3.06 Å)", "F2": "1 Fe at 1.94 Å, 1 Ag at 2.34 Å (Fe–F–Ag 179°) and 4 Rb (2 at 3.08, 1 at 3.10 and 1 at 3.18 Å)"}, "shortest_distances_of_other_pairs_Å": {"Rb–Ag": 3.68, "Rb–Fe": 3.77}, "lowest_mixture_of_other_formulas": [{"formula": "Rb2AgFeF6", "space_group": "Fm-3m", "share_of_atoms": 0.667, "formation_energy_eV_per_atom": -2.58, "structure_is_from": "Alexandria"}, {"formula": "RbAgF3", "space_group": "I4/mcm", "share_of_atoms": 0.333, "formation_energy_eV_per_atom": -2.08, "structure_is_from": "the Materials Project"}], "energy_above_that_mixture_meV_per_atom": 10}, "notes_on_the_results": {"notes": ["Through its 6 F, Ag shares corners with 3 Ag (Ag–F–Ag 180°) and 3 Fe. Through its 6 F, Fe shares corners with 6 Ag. That count leaves out Rb.", "The relaxed crystal is itself among the listed phases, one from Alexandria.", "The Fe ions lie on a symmetry axis and, by a rough count from the net moment, may have their d level partly filled. Uniform strains that split it led to no clearly lower state, but no run started from a Jahn–Teller distortion that alternates from ion to ion. So r²SCAN+U could have missed a gap that needs such a distortion, or an order of the orbitals or charges.", "Occupations of the d shells' natural orbitals, out of 1 for each spin, with U = 2.5 eV on Fe: Fe, majority 0.99 × 5 and minority 0.22 × 2, 0.08 × 3.", "The electrons with a U may settle in several states, and this is the lowest that a search found in this cell.", "Its Fermi level lies about 0.3 eV below a gap of about 1.4 eV, with 1 hole between them for every 15 atoms.", "The crystal comes out as a metal with its U, which suits insulators: a U favours moments, and an order of charges or orbitals that would open a gap can be missed."]}, "run_times": {"relaxation_and_ground_state": ["The learned potential PET-OMat, first guess at the structure, which DFT may not use (15 atoms): 9 s on 4 vCPUs (AMD EPYC).", "r²SCAN+U single point, 10 runs (15 atoms, spin-polarised): from 12 s (36 k-points) to 56 s (144 k-points, light settings) on 4 vCPUs (Intel Xeon), summing to 5.0 min.", "r²SCAN+U single point, 17 runs (spin-polarised): from 5 s (15 atoms, 100 k-points, light settings) to 36 s (60 atoms, 60 k-points, light settings) on 16 vCPUs, summing to 5.0 min.", "r²SCAN+U search for the lowest filling of the orbitals, 2 runs (15 atoms, 18 k-points, spin-polarised, light settings): 23 to 24 s each on 4 vCPUs (Intel Xeon).", "r²SCAN+U relaxation, 3 runs (spin-polarised): from 12 s (15 atoms, 144 k-points, 6 steps) to 70 s (30 atoms, 72 k-points, 7 steps) on 16 vCPUs, summing to 95 s.", "r²SCAN+U single point (15 atoms, 144 k-points, light settings): 46 s on 4 vCPUs (Intel Xeon).", "r²SCAN+U single point with band energies, 2 runs (15 atoms, 448 k-points, spin-polarised): 28 s (bands at 48 k-points) and 47 s (bands at 117 k-points) on 16 vCPUs (Intel Xeon).", "Together these used 2.5 vCPU-hours."]}}